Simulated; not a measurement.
{"what": "The passage of one Ir atom through graphene with no defect.", "series": ["Metals through graphene with no defect (the metal changes)", "Ir through graphene with no defect, under biaxial tension (the strain changes)", "Ir through openings in graphene (the opening changes)", "Ir through sheets with no defect (the sheet changes)"], "method": "Plane-wave PAW DFT in our DFT code, with a smooth cutoff about 570 eV, Gaussian smearing of 0.05 eV, a dipole correction and a search for lower electronic states at each minimum and top. Structures, and every value that names no other method, are from r²SCAN+rVV10 on a shifted 2×2 k-mesh, at its own lattice constant. The values of HSE06+rVV10, rev-vdW-DF2, RPBE are single points at those structures, and not their own minima or saddles. HSE06's rVV10 has our DFT code's own fitted damping. RPBE has no dispersion. Each value under energies includes the change that r²SCAN+rVV10 gave on a shifted 4×4 k-mesh. The periodic cell is neutral, with one guest, and the sheet free-standing, with no substrate, metal film or field. Energies are static, with no zero-point or thermal terms, and with collinear spin and no spin–orbit coupling.", "search": "The learned potential PET-MAD-S 1.6 proposed the structures: it dropped the atom on up to ten spots of each face (or of one, where they're alike) and put it at 16 random places in the sheet, all within 2.3 Å of the cell's middle, and relaxed 7 ways through, of which 1 had its minima relaxed in DFT. The minima and tops given here were then relaxed in r²SCAN+rVV10, with every atom free and the cell fixed, the tops by a climbing elastic band. The atom was also dropped on any of the usual sites that those lacked in r²SCAN+rVV10 itself. The path is the lowest over all those hops, which may be joined through copies by symmetry. Hops that looked far lower than the highest weren't climbed. No path was tried on which the atom stays behind in place of one of the sheet's, so a lower route may exist. The landings and the path were chosen on the coarser k-mesh. In choosing the deepest minimum, one more within 0.15 eV of the lowest was also compared on the finer one.", "lab_check": "The barriers are unchecked, as we found no measured one for a metal's passage through a known opening. Against related measurements, mostly on supported sheets or bulk crystals, r²SCAN+rVV10 missed two of our marks. Taking a top under the free atom's energy plus 0.3 eV as passable, it gave 4 of 5 reported outcomes (3 of them inferred with DFT's help), but not the only one that was blocked, Au at bilayer silica. For K on graphene it gave a binding 46% (0.46 eV) stronger, and a height just over 7% lower, than those on graphite, against marks of 25% and 7%. It met our marks on 6 bond lengths in graphene's holes (1.2% off on average; 4 are EXAFS fits of N-doped carbon powders) and on adatoms' sites and magnetism (5 of 6 right, but not Co's site).", "known_errors": "The search can miss a lower path or minimum. A second one, with other random starts and twice the effort, moved 5 of 58 random cases' barriers by over 0.1 eV: one down by 0.4 eV (53%), and four up by 8 to 14%. Another learned potential led DFT to a barrier over 0.1 eV lower in 2 of 27 (by 4 to 5%), and to such a deeper minimum in 1 of 28 (by 7% of its binding). Cells about twice as large moved 10 barriers by 0.05 eV on average (1.5% of their mean, but 45% of the smallest), and their binding energies by up to 7%, though the cases that depend most on the k-mesh weren't among them. In 4 cases VASP, on the same structures, differed by up to 0.02 eV in the barrier (at most 8%) and up to 0.13 eV in the binding energy (29% of that one).", "definitions": "A minimum counts if the guest has pulled none of the sheet's atoms from its place, or else only where no other was found. A landing is the lowest such one that an atom dropped from that side relaxed into, which can lie within the sheet, or at which the proposed paths stopped at over 0.5 Å from the middle on that side, if the way from there has the same top. A barrier is the path's top over that landing, so it leaves out the energy to get away again afterwards. The binding energy is the free atom's and the empty sheet's, less that of the deepest minimum that counts, which needn't lie on the path. A height is over the sheet's middle plane, as that lies about the atom. The solid metal is fcc Ir.", "empty_sheet": {"cell": "C72", "unstrained_lattice_constant_A": 2.455, "faces_are_alike": true, "widest_straight_channel_radius_to_the_nuclei_A": 1.42, "buckling_A": 0.02, "cell_moment_muB": {"r²SCAN+rVV10": 0.0, "HSE06+rVV10": 0.0, "rev-vdW-DF2": 0.0, "RPBE": 0.0}, "work_function_of_the_upper_face_eV": 4.26}, "free_atom_moment_muB": {"r²SCAN+rVV10": 3.0, "HSE06+rVV10": 3.0, "rev-vdW-DF2": 3.0, "RPBE": 3.0}, "energies": {"barrier_from_above_eV": {"r²SCAN+rVV10": 6.99, "HSE06+rVV10": 7.74, "rev-vdW-DF2": 6.61, "RPBE": 6.48}, "binding_energy_eV": {"r²SCAN+rVV10": 1.19, "HSE06+rVV10": 1.17, "rev-vdW-DF2": 1.51, "RPBE": 0.65}, "top_over_the_free_atom_eV": {"r²SCAN+rVV10": 5.8, "HSE06+rVV10": 6.56, "rev-vdW-DF2": 5.11, "RPBE": 5.83}, "deepest_minimum_over_the_solid_metal_eV": {"r²SCAN+rVV10": 6.39}, "top_over_the_solid_metal_eV": {"r²SCAN+rVV10": 13.38}}, "agreement": {"barrier_from_above": "The 4 functionals span 1.26 eV (18% of r²SCAN+rVV10's value), and agree on the sign.", "binding_energy": "The 4 functionals span 0.86 eV (72% of r²SCAN+rVV10's value), and agree on the sign.", "top_over_the_free_atom": "The 4 functionals span 1.45 eV (25% of r²SCAN+rVV10's value), and agree on the sign."}, "rates": {"about": "log₁₀ of the passages a second of an atom at the upper landing, by Arrhenius's law with an assumed, and not calculated, attempt frequency of 10¹³ per second. It leaves out getting away on the far side, and the atom's leaving by easier ways.", "at_100_C": {"r²SCAN+rVV10": -81.4, "HSE06+rVV10": -91.5, "rev-vdW-DF2": -76.3, "RPBE": -74.5, "spread_in_decades": 17.0}, "at_400_C": {"r²SCAN+rVV10": -39.3, "HSE06+rVV10": -44.9, "rev-vdW-DF2": -36.5, "RPBE": -35.5, "spread_in_decades": 9.4}}, "landing_from_above": {"height_A": 2.06, "nearest_neighbours_A": {"C": [2.06, 2.06]}, "guest_hirshfeld_moment_muB": 1.02, "guest_bader_charge_e": 0.09, "largest_move_of_a_sheet_atom_A": 0.29, "cell_moment_muB": {"r²SCAN+rVV10": 1.0, "HSE06+rVV10": 1.0, "rev-vdW-DF2": 1.0, "RPBE": 1.0}, "work_function_of_the_upper_face_eV": 4.18}, "top_of_the_path": {"height_A": -0.5, "nearest_neighbours_A": {"C": [1.92, 1.93, 1.97, 2.04, 2.29]}, "guest_hirshfeld_moment_muB": 0.06, "guest_bader_charge_e": 0.71, "sheet_bonds_opened": ["C–C from 1.42 to 3.39 Å", "C–C from 1.42 to 2.94 Å"], "largest_move_of_a_sheet_atom_A": 2.22, "cell_moment_muB": {"r²SCAN+rVV10": 1.0, "HSE06+rVV10": 1.0, "rev-vdW-DF2": 1.0, "RPBE": 1.0}, "work_function_of_the_upper_face_eV": 4.38, "energy_of_bending_the_sheet_alone_eV": 13.92}, "path": {"about": "From above to below, in r²SCAN+rVV10, without the finer mesh. Energies count from the landing from above, and the images' include the smearing's entropy.", "steps": [{"minimum_eV": 0.0, "height_A": 2.06, "nearest_neighbours_A": {"C": [2.06, 2.06]}}, {"hop": "climbed", "top_eV": 5.05, "images_height_A": [2.06, 2.0, 1.87, 1.63, 1.41, 1.19], "images_eV": [0.0, 0.11, 0.4, 1.86, 5.05, 4.85], "images_cell_moment_muB": [1.0, 1.0, 1.0, 1.0, 1.0, 1.0]}, {"minimum_eV": 4.85, "height_A": 1.19, "nearest_neighbours_A": {"C": [1.98, 1.99, 2.2, 2.23, 2.25, 2.26]}}, {"hop": "climbed", "top_eV": 7.01, "images_height_A": [1.19, 0.78, -0.08, -0.5, -1.12, -1.21], "images_eV": [4.85, 5.4, 6.28, 7.01, 4.96, 4.91], "images_cell_moment_muB": [1.0, 1.0, 1.0, 1.0, 1.0, 1.0]}, {"minimum_eV": 4.91, "height_A": -1.21, "nearest_neighbours_A": {"C": [1.93, 1.93, 1.94, 1.95]}}, {"hop": "climbed", "top_eV": 5.34, "images_height_A": [-1.21, -1.56, -1.91, -2.01, -2.08, -2.06], "images_eV": [4.91, 5.34, 2.5, 0.62, 0.09, 0.0], "images_cell_moment_muB": [1.0, 1.0, 1.0, 1.0, 1.0, 1.0]}, {"minimum_eV": 0.0, "height_A": -2.06, "nearest_neighbours_A": {"C": [2.06, 2.06]}}]}, "structures": {"about": "Cartesian positions in Å, from r²SCAN+rVV10, of the guest and of 24 of the sheet's atoms about its way.", "cell": [[14.728, 0.0, 0.0], [-7.364, 12.755, 0.0], [0.0, 0.0, 14.0]], "empty": ["C 0.00 1.42 0.00", "C 1.23 0.71 0.01", "C -1.23 3.54 0.00", "C 0.00 2.83 0.00", "C 2.45 -2.83 0.00", "C 1.23 -0.71 0.01", "C 2.45 -1.42 0.01", "C 2.45 1.42 0.01", "C 3.68 0.71 0.01", "C 1.23 3.54 0.00", "C 2.45 2.83 0.01", "C 3.68 -0.71 0.01", "C -3.68 0.71 0.00", "C -2.45 -2.83 0.00", "C -1.23 -3.54 0.00", "C -3.68 -0.71 0.00", "C -2.45 -1.42 0.00", "C -2.45 1.42 0.00", "C -1.23 0.71 0.00", "C -2.45 2.83 -0.01", "C 0.00 -2.83 0.01", "C 1.23 -3.54 0.00", "C -1.23 -0.71 0.00", "C 0.00 -1.42 0.01"], "landing_from_above": ["Ir -0.61 1.06 2.22", "C 0.02 1.43 0.29", "C 1.25 0.70 0.13", "C -1.22 3.55 0.05", "C 0.00 2.86 0.14", "C 2.46 -2.84 -0.04", "C 1.23 -0.71 0.05", "C 2.46 -1.42 -0.01", "C 2.46 1.41 0.07", "C 3.69 0.71 0.01", "C 1.23 3.55 0.07", "C 2.46 2.84 0.06", "C 3.68 -0.71 -0.01", "C -3.69 0.71 0.07", "C -2.46 -2.84 0.01", "C -1.23 -3.55 -0.01", "C -3.69 -0.71 0.06", "C -2.46 -1.43 0.07", "C -2.48 1.43 0.14", "C -1.24 0.70 0.29", "C -2.46 2.84 0.05", "C 0.00 -2.84 -0.01", "C 1.23 -3.55 -0.04", "C -1.23 -0.74 0.13", "C 0.00 -1.42 0.05"], "top_of_the_path": ["Ir -0.56 0.24 -0.91", "C 0.14 1.46 0.41", "C 1.33 0.74 0.55", "C -1.20 3.50 -0.12", "C 0.04 2.84 0.24", "C 2.48 -2.83 0.18", "C 1.30 -0.71 0.35", "C 2.52 -1.42 0.32", "C 2.55 1.45 0.53", "C 3.75 0.72 0.48", "C 1.27 3.56 0.35", "C 2.51 2.86 0.46", "C 3.74 -0.70 0.42", "C -3.73 0.67 -0.42", "C -2.50 -2.85 -0.55", "C -1.23 -3.50 -0.36", "C -3.80 -0.74 -0.48", "C -2.71 -1.50 -1.01", "C -2.54 1.38 -0.85", "C -2.03 0.65 -2.07", "C -2.41 2.80 -0.44", "C 0.01 -2.77 -0.13", "C 1.24 -3.51 0.02", "C -1.99 -0.76 -1.96", "C 0.10 -1.37 0.02"]}, "run_times": ["relaxation with r²SCAN+rVV10 in our DFT code (2 atoms): 4 s on 8 vCPUs (AMD EPYC).", "starting structures, relaxed by the learned potential PET-MAD-S 1.6 (72 atoms): 62 s on 4 vCPUs (AMD EPYC).", "r²SCAN+rVV10 relaxations in our DFT code, with searches for lower electronic states, 10 runs (72 to 73 atoms): 69 to 467 s each on 16 vCPUs (AMD EPYC).", "a search for resting places and paths, by the learned potential PET-MAD-S 1.6 (73 atoms): 800 s on 8 vCPUs (Intel Xeon).", "r²SCAN+rVV10 climbing elastic band in our DFT code, with a search for lower electronic states at its top, 3 runs (73 atoms): 598 to 947 s each on 16 vCPUs (AMD EPYC).", "single points in our DFT code, with searches for lower electronic states, by r²SCAN+rVV10, rev-vdW-DF2, RPBE, 5 runs (1 to 73 atoms): 139 to 735 s each on 16 vCPUs (AMD EPYC).", "HSE06+rVV10 single point in our DFT code, started from r²SCAN+rVV10's, with searches for lower electronic states, 4 runs (1 to 73 atoms): 32 to 49 s each on one H200.", "single points in our DFT code, with searches for lower electronic states, by r²SCAN+rVV10 (72 atoms): 193 s on 16 vCPUs (AMD EPYC).", "r²SCAN+rVV10 relaxation of the solid metal in our DFT code (1 atoms): 9 s on 8 vCPUs (AMD EPYC)."]}